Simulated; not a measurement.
{"reaction": "[TeO(OH)₅]⁻ + H₃PO₄ ⇌ [Te(HPO₄)(OH)₅]⁻ + H₂O", "what": "Exchange of hydroxide, oxide or water for H₃PO₄, to give Te(VI) with 1 × phosphate, at a net charge of −1", "ligand": {"name": "phosphate", "as_a_neutral_molecule": "H₃PO₄", "SMILES_without_its_movable_protons,_and_with_its_donors_numbered": "[O-:1]P([O-:2])([O-:3])=[O:4]"}, "about": "An equilibrium in water at 25 °C and infinite dilution, of the sort that decides what wet etches, cleans and polishes dissolve and keep in solution. A complex here has one central atom, and is given in its lowest form found, with whatever number of bound waters that has. Ions and ligands are crossed to fill series, so many of these species would really precipitate, polymerise or react further, or form too slowly to be seen, and none of that is considered.", "series": ["Exchange of hydroxide, oxide or water for H₃PO₄, to give M(VI) with 1 × phosphate, at a net charge of −1", "Exchange of hydroxide, oxide or water for L, with a charge of 0, to give Te(VI) with 1 × L, at a net charge of −1", "Exchange of hydroxide, oxide or water for H₃PO₄, to give Te(VI) with n × phosphate, at a net charge of −1", "Exchange of hydroxide, oxide or water for H₃PO₄, to give Te(VI) with 1 × phosphate, at a net charge of q"], "method": {"solvent": "There are two models of the water, both inside a continuum. The fuller one gives each solute 12 explicit outer waters, beyond any that are bound to its centre. The other has no outer waters. The continuum has no hydrogen bonds, and hydrates small or highly charged ions too weakly, so without outer waters a reaction that neutralises charge is often too favourable by many powers of ten.", "structures": "The learned potential OrbMol-v2, with a cheap continuum and corrections from DFT, searched the number of bound waters, the donors, the protons' places, the shape and the conformation. The lowest forms were then relaxed in B3LYP-D4 by PySCF, in C-PCM water with SMD's radii, with def2-SVP on H to F, def2-TZVP on heavier atoms (less the main groups' f functions), and diffuse functions on N, chalcogens and halogens. They were ranked by their free energy in ωB97M-V, the main method, less 8 kJ/mol for each bound water, which is our estimate of its gain from outer waters. The lowest was given outer waters, as were any close second and any likely form with one or two more bound waters, which may last only among outer ones. The lowest of those was then taken, by that method and the potential's vibrations, or by DFT's own where those were in doubt. It's used in every method. The model with no outer waters uses the form from which that cluster was begun, which needn't be its own lowest. Except under its clusters, a species is described below as it is with no outer waters.", "outer_waters": "The learned potential searched about 250 arrangements of the outer waters on that form, and B3LYP-D4 relaxed the whole of the likeliest cluster in which the solute keeps its protons and ligands. Its vibrations are from one-sided differences of DFT's forces, less the potential's estimate of their anharmonic error. A solute X has the chemical potential of X(H₂O)₁₂, less that of (H₂O)₁₂ at a twelfth of the liquid's concentration. One minimum so stands for the liquid's many arrangements. Bound waters may come off as it relaxes, which leaves more than 12 outer ones, and those further ones are subtracted at water's own chemical potential. The solute's conformation isn't searched again among the waters, so it may keep an inner hydrogen bond that they would really open. A free ligand, or an ion with only water's ligands, usually has the mean of two or three independent searches. Any CCSD(T) value with outer waters is ωB97M-V's, plus what CCSD(T) changes in the reaction without them, in which each proton is for this counted as H₃O⁺ less H₂O. There is none if a species has another form among the waters.", "free_energies": "All methods share the terms for nuclear motion: a rigid rotor with B3LYP-D4's unscaled harmonic vibrations, from differences of its forces, with Grimme's free-rotor entropy for modes under about 100 cm⁻¹. Small imaginary wavenumbers, which waters' nearly free turns often give, count as real. The terms include the spin's multiplicity and the symmetry number, which for a complex and its clusters is that of its donors on the nearest ideal polyhedron, halved if it's chiral and its ligand isn't. A linear complex has the whole molecule's, if that is larger. Other forms, conformers and orbital degeneracy aren't counted. Solutes are at 1 mol/L, and water is the pure liquid.", "energies": "Final energies are single points by PySCF, in the def2-TZVPD basis with density fitting, in SMD's continuum of water at 25 °C, with SMD18's radii for Br and I and at least 2 Å for each metal. Elements past Kr have def2's scalar-relativistic core potentials, and there is no other relativity, no spin–orbit coupling and no counterpoise correction. The second continuum is C-PCM, with 1.2 times the van der Waals radii (1.32 Å for H, and at least 2.4 Å for metals) and no surface tensions. The values in a vacuum are on the same structures. There most ions with two or more negative charges don't bind their last electrons, which only the basis holds in. CCSD(T) is a composite estimate of its basis limit in a vacuum, with ωB97M-V's solvation energy added: Hartree–Fock in quadruple zeta, MP2's correlation extrapolated from triple and quadruple zeta (both by PySCF), and Psi4's DLPNO-CCSD(T) less its local MP2 in triple zeta, with its normal cut-offs, but for a tight one on pairs and looser ones on triples. The bases are jun-cc-pV(n+d)Z for H, B to F and Al to Cl, cc-pwCVnZ for the d block, and aug-cc-pwCVnZ less its highest diffuse shell for the heavier p block, with core potentials from Cu on. The d block's outer cores and the heavier p block's d shells are correlated, and other cores are frozen. On 14 small reactions of ours, the local approximation was 0.014 eV (0.6% of their mean size) from canonical CCSD(T) on average, and at most 0.04 eV (3%), and bound every complex a little too weakly. ωB97M-V was repeated in def2-QZVPPD, as a check of the basis. Psi4 repeated ωB97M-V as a second code, with PCMSolver's IEF-PCM on the same spheres, in the median of five tilings. It began from PySCF's orbitals in a small basis, and took from PySCF SMD's surface tensions and any core potentials' integrals.", "water": "With outer waters, a water molecule's chemical potential is the step from (H₂O)₁₂ to (H₂O)₁₃, by the means of about 16 searches of each. Without them, it's that of one molecule in the continuum, at 55.34 mol/L.", "properties": "Charges, spins and Wiberg's bond orders are of ωB97M-V's orbitals in SMD, in intrinsic atomic orbitals that are built on the free atoms' Hartree–Fock orbitals. The frontier levels are that calculation's too, where the lowest empty one is often a diffuse state, and the dipole is about the centre of mass.", "tests": "Of 464 species that were searched again with twice the starts, 13 came out over 14 kJ/mol lower with outer waters, which is 2.5 powers of ten in a constant, and 13 as much higher. The largest fall was 25 kJ/mol. Of 925 searches of outer waters on ions that had several, 1 ended over 25 kJ/mol above their middle one, or the lower of two. Such a stray is left out, but wouldn't be noticed in a complex with a ligand, which nearly always has only one. In 189 reactions with no outer waters, ωB97M-V/def2-QZVPPD was 2.9 kJ/mol from the main method on average (4.2% of their free energies' mean size). In 189 reactions with no outer waters, ωB97M-V by Psi4 was 0.9 kJ/mol from the main method on average (1.3% of their free energies' mean size).", "runs": "The runs below include those on rival forms, whose warnings needn't apply to the forms that are used."}, "results": [{"model": "with 12 outer waters", "equation": "[TeO(OH)₅]⁻ + H₃PO₄ ⇌ [Te(HPO₄)(OH)₅]⁻ + H₂O", "known_error": "We found too few measured constants of this sort to check it. As a rough guide, this is the check of our binding constants. Against 553 binding constants that were measured, or follow from measured constants, ωB97M-V's values with 12 outer waters were 2.5 powers of ten off on average (50% of their mean size), with a mean error of +1.8.", "scatter": "Independent searches of one solute's outer waters scatter by about 6 kJ/mol, which here is a standard deviation of about 1.3 in the value.", "log₁₀ K of exchange": {"ωB97M-V": 1.1, "PBE0-D3(BJ)": -0.3, "r²SCAN-D4": -2.1, "CCSD(T)": 1.1}, "agreement": "The 4 methods differ in sign, and span 3.2, or 291% of ωB97M-V's value. They share the structures and the model of the water, whose errors aren't in that spread."}, {"model": "with no outer waters", "equation": "[TeO(OH)₅]⁻ + H₃PO₄ ⇌ [Te(HPO₄)(OH)₅]⁻ + H₂O", "known_error": "We found too few measured constants of this sort to check it. As a rough guide, this is the check of our binding constants. Against 553 binding constants that were measured, or follow from measured constants, ωB97M-V's values with no outer waters were 9.3 powers of ten off on average (185% of their mean size), with a mean error of +9.3.", "log₁₀ K of exchange": {"ωB97M-V": 8.3, "PBE0-D3(BJ)": 8.9, "r²SCAN-D4": 8.6, "LC-ωPBE-D3(BJ)": 9.1, "CCSD(T)": 8.3}, "agreement": "The 5 methods agree in sign, and span 0.8, or 10% of ωB97M-V's value. They share the structures and the model of the water, whose errors aren't in that spread.", "in_another_continuum": {"ωB97M-V in C-PCM": 8.8}, "repeats": {"ωB97M-V": 8.31, "ωB97M-V/def2-QZVPPD": 8.33, "ωB97M-V by Psi4": 8.23}}], "free_energy's_parts_kJ_per_mol": {"ωB97M-V energy in a vacuum": -112.4, "ωB97M-V SMD solvation": 38.1, "B3LYP-D4 nuclear motion, with spin and symmetry": 26.9, "total with no outer waters": -47.5, "ωB97M-V change to the model with outer waters": 41.2, "total with 12 outer waters": -6.3}, "species": [{"species": "[TeO(OH)₅]⁻", "spin": "singlet", "coordination_number": 6, "shape": "octahedral", "opposite_each_other": ["O and OH", "OH and OH", "OH and OH"], "bonds_to_the_centre": [{"donor": "O", "B3LYP-D4_lengths_Å": [1.851], "ωB97M-V_bond_orders": [0.93]}, {"donor": "OH", "B3LYP-D4_lengths_Å": [1.999, 1.999, 2.008, 2.012, 2.021], "ωB97M-V_bond_orders": [0.56, 0.56, 0.55, 0.54, 0.54]}], "ωB97M-V_charges_e": {"Te": 2.78, "OH, on average": -0.52, "O": -1.17}, "most_positive_proton": {"on": "O", "ωB97M-V_charge_e": 0.404, "B3LYP-D4_bond_length_Å": 0.974}, "ωB97M-V_levels_eV": {"highest filled": -10.301, "lowest empty": -0.011}, "ωB97M-V_dipole_D": 10.99, "ωB97M-V_SMD_solvation_energy_kJ_per_mol": -340.0, "CCSD_T1_diagnostic": 0.016, "B3LYP-D4_zero_point_energy_kJ_per_mol": 181.6, "symmetry_number": 4, "searched": {"relaxations by the learned potential": 264, "constitutions ranked by DFT": 10, "forms that DFT began to relax": 6}, "its_clusters_with_outer_waters": [{"hydrogen_bonds_given_to_the_outer_waters": 5, "hydrogen_bonds_taken_from_them": 8, "ωB97M-V_charge_on_them_e": -0.22, "B3LYP-D4_bonds_to_the_centre_Å": {"O": [1.887], "OH": [1.968, 1.979, 1.999, 2.007, 2.013]}, "ωB97M-V_chemical_potential_less_that_with_no_outer_waters_kJ_per_mol": -8.5}, {"hydrogen_bonds_given_to_the_outer_waters": 5, "hydrogen_bonds_taken_from_them": 8, "ωB97M-V_charge_on_them_e": -0.25, "B3LYP-D4_bonds_to_the_centre_Å": {"O": [1.888], "OH": [1.976, 1.988, 1.989, 1.99, 2.001]}, "ωB97M-V_chemical_potential_less_that_with_no_outer_waters_kJ_per_mol": -16.5}, {"hydrogen_bonds_given_to_the_outer_waters": 4, "hydrogen_bonds_taken_from_them": 7, "ωB97M-V_charge_on_them_e": -0.25, "B3LYP-D4_bonds_to_the_centre_Å": {"O": [1.877], "OH": [1.972, 1.984, 1.988, 2.008, 2.011]}, "ωB97M-V_chemical_potential_less_that_with_no_outer_waters_kJ_per_mol": -9.2}]}, {"species": "H₃PO₄", "spin": "singlet", "the_ligands'_movable_protons_are_on": {"phosphoryl O": 3}, "most_positive_proton": {"on": "O", "ωB97M-V_charge_e": 0.447, "B3LYP-D4_bond_length_Å": 0.974}, "ωB97M-V_most_negative_donor's_charge_e": -1.07, "ωB97M-V_levels_eV": {"highest filled": -11.411, "lowest empty": 0.732}, "ωB97M-V_dipole_D": 5.22, "ωB97M-V_SMD_solvation_energy_kJ_per_mol": -77.8, "CCSD_T1_diagnostic": 0.0125, "B3LYP-D4_zero_point_energy_kJ_per_mol": 125.3, "symmetry_number": 1, "searched": {"relaxations by the learned potential": 176, "constitutions ranked by DFT": 1, "forms that DFT began to relax": 5}, "its_clusters_with_outer_waters": [{"hydrogen_bonds_given_to_the_outer_waters": 3, "hydrogen_bonds_taken_from_them": 3, "ωB97M-V_charge_on_them_e": 0.23, "ωB97M-V_chemical_potential_less_that_with_no_outer_waters_kJ_per_mol": -22.8}, {"hydrogen_bonds_given_to_the_outer_waters": 3, "hydrogen_bonds_taken_from_them": 5, "ωB97M-V_charge_on_them_e": 0.2, "ωB97M-V_chemical_potential_less_that_with_no_outer_waters_kJ_per_mol": -31.6}, {"hydrogen_bonds_given_to_the_outer_waters": 3, "hydrogen_bonds_taken_from_them": 4, "ωB97M-V_charge_on_them_e": 0.23, "ωB97M-V_chemical_potential_less_that_with_no_outer_waters_kJ_per_mol": -32.0}]}, {"species": "[Te(HPO₄)(OH)₅]⁻", "spin": "singlet", "coordination_number": 6, "shape": "octahedral", "opposite_each_other": ["OH and OH", "OH and OH", "OH and phosphoryl O of HPO₄"], "bonds_to_the_centre": [{"donor": "phosphoryl O of HPO₄", "B3LYP-D4_lengths_Å": [1.997], "ωB97M-V_bond_orders": [0.53]}, {"donor": "OH", "B3LYP-D4_lengths_Å": [1.942, 1.96, 1.965, 1.974, 1.989], "ωB97M-V_bond_orders": [0.67, 0.62, 0.61, 0.61, 0.58]}], "ωB97M-V_charges_e": {"Te": 2.82, "HPO₄": -1.46, "OH, on average": -0.47}, "the_ligands'_movable_protons_are_on": {"phosphoryl O": 1}, "most_positive_proton": {"on": "O", "ωB97M-V_charge_e": 0.418, "B3LYP-D4_bond_length_Å": 0.975}, "ωB97M-V_levels_eV": {"highest filled": -10.339, "lowest empty": -0.498}, "ωB97M-V_dipole_D": 18.51, "ωB97M-V_SMD_solvation_energy_kJ_per_mol": -348.8, "CCSD_T1_diagnostic": 0.0151, "B3LYP-D4_zero_point_energy_kJ_per_mol": 251.5, "symmetry_number": 4, "searched": {"relaxations by the learned potential": 660, "constitutions ranked by DFT": 53, "forms that DFT began to relax": 12}, "B3LYP-D4_harmonic_wavenumbers_cm⁻¹": "38 72 140 155 183 200 212 220 239 242 250 259 266 278 290 298 309 370 403 480 488 520 538 558 566 582 588 617 723 814 831 1022 1032 1041 1044 1050 1088 1211 1312 3004 3618 3718 3722 3723 3727", "B3LYP-D4_atoms_Å": "Te 0.000 0.000 0.000; O -2.785 -1.863 -2.924; P -2.474 -0.792 -1.941; O -0.937 -0.981 -1.466; O -3.318 -0.645 -0.700; O -2.447 0.607 -2.743; O 0.592 -1.712 0.750; O -1.549 -0.087 1.167; O 1.041 0.893 1.407; O 1.501 0.037 -1.281; O -0.699 1.726 -0.701; H -2.062 1.319 -2.193; H 1.388 -2.018 0.277; H -2.346 -0.301 0.587; H 0.892 1.856 1.363; H 2.278 0.435 -0.844; H -0.040 2.120 -1.302", "its_clusters_with_outer_waters": [{"hydrogen_bonds_given_to_the_outer_waters": 3, "hydrogen_bonds_taken_from_them": 8, "ωB97M-V_charge_on_them_e": -0.15, "B3LYP-D4_bonds_to_the_centre_Å": {"phosphoryl O of HPO₄": [2.011], "OH": [1.947, 1.962, 1.962, 1.963, 1.973]}, "ωB97M-V_chemical_potential_less_that_with_no_outer_waters_kJ_per_mol": -8.0}], "the_first_cluster's_B3LYP-D4_atoms_Å": "Te 0.000 0.000 0.000; O -3.009 -1.967 -2.647; P -2.671 -1.081 -1.487; O -1.083 -0.980 -1.383; O -3.201 -1.484 -0.128; O -3.139 0.407 -1.846; O 0.880 -1.719 0.404; O -1.269 -0.446 1.431; O 1.154 0.880 1.297; O 1.226 0.286 -1.505; O -1.072 1.580 -0.452; H -2.582 1.078 -1.384; H 1.449 -1.975 -0.346; H -2.074 -0.871 1.022; H 0.724 1.702 1.685; H 1.905 0.976 -1.273; H -0.506 2.414 -0.506; O -4.359 2.435 1.009; H -5.046 2.981 1.420; H -4.786 1.547 0.868; O 0.410 3.773 -0.361; H 0.335 3.763 0.619; H 1.313 3.437 -0.534; O -5.415 -0.044 0.659; H -5.951 -0.066 -0.169; H -4.621 -0.584 0.436; O -1.321 -3.657 0.622; H -0.545 -3.066 0.568; H -2.067 -3.064 0.413; O 1.597 -1.953 -3.156; H 1.451 -1.179 -2.573; H 0.698 -2.243 -3.439; O -2.283 1.830 2.721; H -1.947 1.005 2.307; H -3.029 2.106 2.134; O 0.029 3.097 2.303; H 0.396 3.424 3.137; H -0.881 2.739 2.513; O 2.913 -0.934 -5.342; H 2.365 -0.206 -5.669; H 2.415 -1.291 -4.565; O -5.698 -2.276 -3.071; H -5.852 -2.242 -4.027; H -4.718 -2.196 -2.966; O -6.830 -0.161 -1.729; H -6.422 -0.899 -2.248; H -6.636 0.639 -2.239; O 2.822 2.258 -0.553; H 2.674 1.882 0.336; H 3.782 2.346 -0.659; O -0.854 -2.876 -4.089; H -1.642 -2.540 -3.598; H -0.980 -2.571 -5.000"}], "run_times": ["a search by a learned potential (OrbMol-v2, with a cheap continuum), with single points by B3LYP-D4 in C-PCM water in PySCF, 3 runs (3 to 15 atoms): 18 to 102 s each on 8 vCPUs (AMD EPYC).", "relaxation of the likeliest forms by B3LYP-D4 in C-PCM water, in PySCF, 3 runs (12 to 20 atoms): 177 to 695 s each on 8 vCPUs (AMD EPYC).", "a search by a learned potential (OrbMol-v2, with a cheap continuum), with single points and forces by B3LYP-D4 in C-PCM water in PySCF (15 atoms): 111 s on 8 vCPUs (AMD EPYC).", "relaxation of the likeliest forms by B3LYP-D4 in C-PCM water, in PySCF, 2 runs (3 to 8 atoms): 17 to 136 s each on 4 vCPUs (AMD EPYC).", "vibrations by B3LYP-D4 in C-PCM water, in PySCF, 3 runs (3 to 12 atoms): 5 to 364 s each on 4 vCPUs (AMD EPYC, Intel Xeon).", "def2-TZVPD single points in PySCF, in four functionals in SMD water, and in ωB97M-V also in C-PCM and a vacuum, 11 runs (3 to 17 atoms): 11 to 636 s each on 4 vCPUs (AMD EPYC, Intel Xeon).", "a search of outer waters by a learned potential (OrbMol-v2, with a cheap continuum), 7 runs (44 to 53 atoms): 655 to 1,057 s each on 32 vCPUs (AMD EPYC).", "relaxation with outer waters by B3LYP-D4 in C-PCM water, in PySCF, 7 runs (44 to 53 atoms): 554 to 1,371 s each on 16 vCPUs (AMD EPYC, Intel Xeon).", "vibrations with outer waters by B3LYP-D4 in C-PCM water, in PySCF, 12 runs (44 to 53 atoms): 1,199 to 2,425 s each on 32 vCPUs (AMD EPYC, Intel Xeon).", "def2-TZVPD single points in PySCF, in three functionals in SMD water, 6 runs (44 to 48 atoms): 518 to 831 s each on 16 vCPUs (AMD EPYC, Intel Xeon).", "a search by a learned potential (OrbMol-v2, with a cheap continuum), with single points by B3LYP-D4 in C-PCM water in PySCF (20 atoms): 225 s on 16 vCPUs (AMD EPYC).", "a search by a learned potential (OrbMol-v2, with a cheap continuum), with single points and forces by B3LYP-D4 in C-PCM water in PySCF, 2 runs (17 to 20 atoms): 273 to 371 s each on 16 vCPUs (AMD EPYC, Intel Xeon).", "vibrations by B3LYP-D4 in C-PCM water, in PySCF (17 atoms): 286 s on 16 vCPUs (AMD EPYC).", "def2-TZVPD single points in PySCF, in three functionals in SMD water (53 atoms): 814 s on 32 vCPUs (AMD EPYC).", "ωB97M-V/def2-QZVPPD single point in SMD water, in PySCF, 3 runs (3 to 12 atoms): 8 to 139 s each on 4 vCPUs (AMD EPYC, Intel Xeon).", "ωB97M-V/def2-QZVPPD single point in SMD water, in PySCF (17 atoms): 371 s on 8 vCPUs (AMD EPYC)."]}